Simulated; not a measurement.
{"material": "amorphous Mg₀.₈Ta₀.₂O₁.₃ on Si", "family": "amorphous insulators on silicon, germanium and other cubic channels", "design": {"channel": "Si", "host": "Mg", "guest": "Ta", "share": 0.2, "nitrogen": 0}, "what": "one cell of amorphous Mg₀.₈Ta₀.₂O₁.₃", "formula": "Mg40Ta10O65", "method": "Quenched from the melt with the learned potential PET-MAD, which also gave the vibrations, and relaxed with its cell in r²SCAN (our DFT code). The gap with vibrations is from one snapshot, so its difference from the gap at rest is noisy. A gap is at Γ. It passes over one filled level for every 20 anions, and up to as many empty ones that are spread over fewer than ten atoms. The optical permittivity is from r²SCAN in VASP.", "check_against_measurements": {"summary": "This method failed its check, against internal photoemission from one group on 12 channels and photoemission from seven groups on silicon. Between channels, a change in the insulator's conduction edge over the channel's valence edge was 0.68 eV off (root mean square), where 0.5 was allowed and predicting no change gives 0.70. A change of insulator was 0.69 eV off for electrons, against 0.64, and 0.87 for holes, against 0.92. Without silica, both were about twice as far off as predicting no change. Against internal photoemission, the conduction edges of insulators other than silica lay 0.5 eV too low on silicon, on average, and 0.5 eV too high on germanium. Barriers for holes were 0.7 eV too high on average, and Al₂O₃'s and HfO₂'s on silicon 0.9 to 2.3 eV too high. Nine of the alloy channels weren't compared, SiGe among them. The channel's gap, which the barrier for electrons subtracts, is unchecked, as are the density, the permittivity and the bonds.", "properties": {}}, "caveats": ["By our own rule, a cell is partly crystallised if its cations' strongest Bragg peak is over half a perfect crystal's. Glassy ones have 0.15 to 0.4 of it, and some lie between.", "The hybrid's gaps of these glasses can miss those of real films by about 2 eV either way. Silica's is 9.9 eV against a measured 8.9 (Afanas'ev and Stesmans, 2000)."], "quench_ps": 15.0, "partly_crystallised": false, "density_g_cm3": 4.603, "optical_permittivity_zz": 3.156, "gap_ev": {"r2scan": 4.093, "hse06": 5.106, "dielectric_dependent_pbe0": 6.48, "dielectric_dependent_pbe0_with_vibrations": 6.202}, "cations": {"Mg": {"anions_around": 4.8, "median_bond_angstrom": 2.028}, "Ta": {"anions_around": 5.4, "median_bond_angstrom": 1.959}}, "largest_force_left_ev_angstrom": 0.027, "structure_from_learned_potential": {"lattice_angstrom": [[11.124, 0.0, 0.0], [0.0, 11.124, 0.0], [0.0, 0.0, 11.124]], "sites_fractional": [["O", 0.4152, 0.2372, 0.2962], ["O", 0.3096, 0.5373, 0.2352], ["Ta", 0.6778, 0.6181, 0.2191], ["O", 0.5276, 0.4716, 0.8671], ["Mg", 0.4931, 0.0205, 0.5673], ["Mg", 0.2733, 0.4464, 0.6198], ["Mg", 0.1752, 0.7417, 0.5638], ["Mg", 0.4993, 0.267, 0.4633], ["O", 0.7598, 0.2864, 0.1822], ["Ta", 0.8671, 0.3751, 0.7817], ["O", 0.7715, 0.6251, 0.075], ["Mg", 0.4641, 0.1747, 0.03], ["Ta", 0.3696, 0.4198, 0.9245], ["O", 0.3018, 0.12, 0.0402], ["Mg", 0.9533, 0.7017, 0.717], ["Mg", 0.2058, 0.1913, 0.1744], ["Mg", 0.6882, 0.7654, 0.4861], ["O", 0.5699, 0.0858, 0.3958], ["O", 0.8036, 0.788, 0.6291], ["Mg", 0.7685, 0.7747, 0.9642], ["O", 0.8755, 0.0789, 0.1894], ["Mg", 0.1907, 0.0088, 0.4345], ["O", 0.9081, 0.8016, 0.8643], ["Mg", 0.3349, 0.1598, 0.7123], ["O", 0.7123, 0.0769, 0.6354], ["O", 0.9165, 0.2889, 0.6418], ["Mg", 0.8198, 0.8856, 0.2251], ["Ta", 0.4234, 0.0618, 0.2893], ["O", 0.4629, 0.659, 0.41], ["O", 0.9573, 0.388, 0.4149], ["O", 0.0489, 0.5891, 0.9949], ["O", 0.1329, 0.7545, 0.7669], ["O", 0.4038, 0.4353, 0.4678], ["Mg", 0.6022, 0.1566, 0.7495], ["O", 0.365, 0.0015, 0.448], ["O", 0.3078, 0.6282, 0.5937], ["O", 0.0758, 0.1487, 0.4354], ["O", 0.864, 0.5423, 0.7515], ["O", 0.4371, 0.0033, 0.746], ["Mg", 0.7165, 0.0311, 0.4724], ["Mg", 0.6389, 0.3469, 0.9257], ["Mg", 0.5262, 0.6307, 0.9395], ["Ta", 0.1081, 0.7839, 0.2554], ["Mg", 0.5616, 0.8686, 0.1327], ["O", 0.82, 0.3725, 0.9572], ["O", 0.6382, 0.73, 0.8538], ["O", 0.0084, 0.6908, 0.5413], ["O", 0.1232, 0.9309, 0.9374], ["Mg", 0.4354, 0.3964, 0.2229], ["O", 0.725, 0.8991, 0.0786], ["Mg", 0.7895, 0.3643, 0.3468], ["Mg", 0.2776, 0.9477, 0.0524], ["Mg", 0.937, 0.8509, 0.5157], ["O", 0.6653, 0.9585, 0.8405], ["O", 0.7115, 0.3163, 0.7497], ["O", 0.5429, 0.8543, 0.5364], ["O", 0.6812, 0.768, 0.297], ["O", 0.1702, 0.1037, 0.7729], ["Mg", 0.6999, 0.0523, 0.9888], ["Mg", 0.4181, 0.8307, 0.4037], ["O", 0.2425, 0.7434, 0.3862], ["Mg", 0.0682, 0.224, 0.6926], ["O", 0.9857, 0.8445, 0.1433], ["Mg", 0.0507, 0.7621, 0.9666], ["O", 0.2488, 0.0464, 0.2608], ["O", 0.0311, 0.3262, 0.8383], ["O", 0.6275, 0.6166, 0.577], ["O", 0.4766, 0.1925, 0.6183], ["Mg", 0.9001, 0.5153, 0.0477], ["O", 0.0596, 0.8988, 0.3767], ["O", 0.8017, 0.1732, 0.4069], ["O", 0.4285, 0.7471, 0.7667], ["Mg", 0.1172, 0.4641, 0.9017], ["Mg", 0.4752, 0.6984, 0.6028], ["O", 0.5545, 0.0764, 0.1567], ["O", 0.1667, 0.492, 0.4639], ["Mg", 0.5799, 0.5042, 0.4558], ["O", 0.0617, 0.1675, 0.0723], ["O", 0.5397, 0.6839, 0.1121], ["O", 0.2207, 0.3828, 0.0222], ["Ta", 0.8955, 0.2406, 0.0849], ["Mg", 0.9695, 0.5678, 0.4138], ["Mg", 0.6903, 0.1458, 0.2618], ["Mg", 0.1362, 0.4696, 0.1623], ["Mg", 0.7171, 0.6504, 0.7167], ["Mg", 0.9821, 0.0065, 0.043], ["Mg", 0.1849, 0.2063, 0.9353], ["O", 0.1943, 0.2904, 0.5886], ["O", 0.1961, 0.9173, 0.6062], ["O", 0.4443, 0.8902, 0.9849], ["Ta", 0.1073, 0.318, 0.4323], ["Mg", 0.7993, 0.9396, 0.729], ["O", 0.5766, 0.4911, 0.2689], ["O", 0.3448, 0.272, 0.8449], ["Mg", 0.3616, 0.6752, 0.1261], ["O", 0.5968, 0.1793, 0.9228], ["O", 0.3492, 0.6006, 0.9648], ["O", 0.433, 0.8907, 0.2427], ["O", 0.8004, 0.5544, 0.3271], ["O", 0.8266, 0.922, 0.4012], ["Mg", 0.7595, 0.245, 0.5687], ["Ta", 0.5129, 0.8804, 0.8329], ["O", 0.9699, 0.9672, 0.6765], ["O", 0.0575, 0.6262, 0.2664], ["O", 0.4636, 0.353, 0.0568], ["Mg", 0.9356, 0.0712, 0.3583], ["O", 0.251, 0.4841, 0.7898], ["O", 0.2248, 0.7912, 0.1312], ["Mg", 0.2835, 0.6565, 0.7945], ["Ta", 0.3155, 0.5738, 0.4054], ["Ta", 0.114, 0.937, 0.7541], ["O", 0.6564, 0.35, 0.4675], ["O", 0.1764, 0.3286, 0.281], ["O", 0.9789, 0.3849, 0.132], ["O", 0.8599, 0.1244, 0.9589]]}, "structure_after_r2scan": {"lattice_angstrom": [[11.32, 0.122, -0.224], [0.122, 11.069, 0.008], [-0.224, 0.008, 11.008]], "sites_fractional": [["O", 0.4329, 0.24, 0.3043], ["O", 0.3098, 0.5388, 0.2379], ["Ta", 0.6753, 0.6211, 0.2217], ["O", 0.5213, 0.4681, 0.8736], ["Mg", 0.5007, 0.0187, 0.5708], ["Mg", 0.2763, 0.4469, 0.6251], ["Mg", 0.1709, 0.7377, 0.5614], ["Mg", 0.4924, 0.2715, 0.4767], ["O", 0.759, 0.277, 0.1781], ["Ta", 0.8702, 0.3726, 0.7771], ["O", 0.7721, 0.6278, 0.0813], ["Mg", 0.4605, 0.1714, 0.0237], ["Ta", 0.3671, 0.419, 0.9304], ["O", 0.3012, 0.116, 0.0364], ["Mg", 0.9523, 0.701, 0.71], ["Mg", 0.2047, 0.1978, 0.1603], ["Mg", 0.6706, 0.7539, 0.4967], ["O", 0.5671, 0.0741, 0.4056], ["O", 0.8004, 0.7848, 0.6206], ["Mg", 0.766, 0.7747, 0.9708], ["O", 0.9139, 0.0838, 0.1876], ["Mg", 0.1918, 0.0098, 0.4343], ["O", 0.8948, 0.795, 0.8601], ["Mg", 0.3349, 0.1616, 0.7073], ["O", 0.7148, 0.0709, 0.6304], ["O", 0.9109, 0.2854, 0.6348], ["Mg", 0.8443, 0.9131, 0.212], ["Ta", 0.4192, 0.0614, 0.294], ["O", 0.4601, 0.657, 0.4192], ["O", 0.9677, 0.3867, 0.4126], ["O", 0.0456, 0.5858, 0.999], ["O", 0.1266, 0.7518, 0.7649], ["O", 0.4064, 0.4354, 0.4764], ["Mg", 0.6142, 0.1529, 0.752], ["O", 0.3648, 0.0024, 0.4546], ["O", 0.3071, 0.6283, 0.5999], ["O", 0.0775, 0.1521, 0.449], ["O", 0.8689, 0.5402, 0.7462], ["O", 0.4225, 0.9971, 0.7426], ["Mg", 0.7239, 0.0289, 0.4628], ["Mg", 0.6461, 0.3475, 0.9157], ["Mg", 0.5186, 0.6356, 0.9323], ["Ta", 0.1116, 0.784, 0.2494], ["Mg", 0.5646, 0.8775, 0.1428], ["O", 0.8254, 0.3743, 0.9524], ["O", 0.6387, 0.731, 0.8539], ["O", 0.0075, 0.6897, 0.5355], ["O", 0.1251, 0.9269, 0.93], ["Mg", 0.4333, 0.399, 0.2289], ["O", 0.7247, 0.9036, 0.0841], ["Mg", 0.7997, 0.3605, 0.3462], ["Mg", 0.282, 0.9433, 0.0411], ["Mg", 0.9307, 0.8468, 0.508], ["O", 0.6594, 0.9639, 0.8353], ["O", 0.7147, 0.3124, 0.7454], ["O", 0.5333, 0.8439, 0.5605], ["O", 0.6682, 0.7615, 0.3137], ["O", 0.1681, 0.1037, 0.7643], ["Mg", 0.6997, 0.0547, 0.99], ["Mg", 0.4144, 0.83, 0.4145], ["O", 0.2426, 0.7427, 0.3881], ["Mg", 0.0681, 0.2242, 0.6755], ["O", 0.9926, 0.8464, 0.1281], ["Mg", 0.0424, 0.7603, 0.9603], ["O", 0.2487, 0.063, 0.2669], ["O", 0.0343, 0.3266, 0.8278], ["O", 0.6253, 0.6046, 0.5889], ["O", 0.4821, 0.1903, 0.628], ["Mg", 0.8987, 0.5157, 0.0518], ["O", 0.0652, 0.8997, 0.3673], ["O", 0.7982, 0.1764, 0.4027], ["O", 0.4265, 0.737, 0.7846], ["Mg", 0.1139, 0.4658, 0.8978], ["Mg", 0.4734, 0.6859, 0.6187], ["O", 0.5454, 0.078, 0.1634], ["O", 0.1723, 0.4917, 0.4658], ["Mg", 0.5794, 0.5016, 0.4554], ["O", 0.0662, 0.1758, 0.0507], ["O", 0.5416, 0.6908, 0.1086], ["O", 0.217, 0.3813, 0.0217], ["Ta", 0.8978, 0.237, 0.0875], ["Mg", 0.9677, 0.5683, 0.4069], ["Mg", 0.647, 0.1862, 0.2812], ["Mg", 0.1333, 0.4729, 0.1573], ["Mg", 0.7238, 0.6523, 0.7227], ["Mg", 0.9985, 0.0133, 0.0326], ["Mg", 0.1857, 0.2101, 0.9236], ["O", 0.2055, 0.2894, 0.5904], ["O", 0.1943, 0.9115, 0.6009], ["O", 0.451, 0.8986, 0.983], ["Ta", 0.118, 0.3201, 0.4294], ["Mg", 0.7987, 0.9311, 0.7312], ["O", 0.5731, 0.4975, 0.2667], ["O", 0.3427, 0.2715, 0.8452], ["Mg", 0.3684, 0.6761, 0.1322], ["O", 0.5959, 0.1837, 0.925], ["O", 0.3471, 0.5981, 0.9718], ["O", 0.4323, 0.8907, 0.2488], ["O", 0.7999, 0.5471, 0.3293], ["O", 0.8378, 0.9312, 0.3871], ["Mg", 0.754, 0.2407, 0.5675], ["Ta", 0.5113, 0.8811, 0.8297], ["O", 0.9681, 0.9572, 0.6727], ["O", 0.0578, 0.6274, 0.2634], ["O", 0.4525, 0.3471, 0.066], ["Mg", 0.938, 0.0829, 0.3639], ["O", 0.2451, 0.4861, 0.7922], ["O", 0.2305, 0.7937, 0.133], ["Mg", 0.278, 0.6572, 0.799], ["Ta", 0.3156, 0.5744, 0.4093], ["Ta", 0.1162, 0.9371, 0.746], ["O", 0.6497, 0.3405, 0.4519], ["O", 0.1827, 0.3277, 0.2785], ["O", 0.9758, 0.3822, 0.1416], ["O", 0.8558, 0.1227, 0.9581]]}, "run_times": ["r²SCAN and HSE06 on the channel's crystal in our DFT code (8 atoms): 26 s on 16 vCPUs (Intel Xeon).", "melt, quench and vibrations of the glass with PET-MAD, 6 runs (115 atoms): 1,229 to 3,295 s each on 4 vCPUs (AMD EPYC, Intel Xeon).", "r²SCAN relaxation of the glass in our DFT code, 6 runs (115 atoms): 214 to 335 s each on 16 vCPUs (AMD EPYC, Intel Xeon).", "levels of the glass in our DFT code, once with HSE06 and twice with dielectric-dependent PBE0, 6 runs (115 atoms): 270 to 458 s each on 16 vCPUs (AMD EPYC, Intel Xeon).", "melt and quench of the insulator on the channel with PET-MAD, 10 runs (242 atoms): 735 to 1,507 s each on 16 vCPUs (AMD EPYC, Intel Xeon).", "r²SCAN relaxation of the stack in our DFT code, 10 runs (242 atoms): 134 to 417 s each on 16 vCPUs (AMD EPYC, Intel Xeon)."]}